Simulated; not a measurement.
{"series": "Exchange of hydroxide, oxide or water for C₂H₅NO₂, to give Nb(V) with n × glycinate, at a net charge of 0", "what_changes": "the number of ligands, n", "about": "These values are gathered from the members' own records, and the series may have further members that aren't given here. A pair of members is compared in the methods that have both. The methods disagree on it if two put it in opposite orders, each by more than any stated margin, and it's otherwise too close to tell if one is within that margin. Signs are counted likewise. A percentage is null where the mean size is within the margin. Agreement between methods doesn't show that they're right.", "quantities": [{"quantity": "log₁₀ K of exchange, with 12 outer waters", "methods_and_checks": ["Single points in def2-TZVPD and SMD water, with any CCSD(T) in a local approximation (DLPNO) and near its basis limit, on B3LYP-D4's structures and vibrations of the lowest forms that a learned potential proposed, at 25 °C. Any CCSD(T) has ωB97M-V's outer waters. All methods share their arrangements, which scatter by about 6 kJ/mol a solute, so small differences between members may be chance. We found too few measured constants of this sort to check it. As a rough guide, this is the check of our binding constants. Against 553 binding constants that were measured, or follow from measured constants, ωB97M-V's values with 12 outer waters were 2.5 powers of ten off on average (50% of their mean size), with a mean error of +1.8.", "The local approximation can err more for a metal's oxo ions than for other species. On seven such reactions it was within 0.04 eV of canonical CCSD(T) for four, and off by 1.0, 2.2 and 2.3 powers of ten for the rest, the last being for HMnO₄'s pKa with no outer waters, which it puts at −2.0 against the canonical −4.3 (about 50% off)."], "members": [{"member": "n = 1", "note": "[NbO(OH)₃(H₂O)₂] + C₂H₅NO₂ ⇌ [NbO(C₂H₄NO₂)(OH)₂(H₂O)] + 2 H₂O.", "ωB97M-V": 1.1, "PBE0-D3(BJ)": 2.3, "r²SCAN-D4": -0.4, "CCSD(T)": 1.5}, {"member": "n = 2", "note": "[NbO(C₂H₄NO₂)(OH)₂(H₂O)] + C₂H₅NO₂ ⇌ [NbO(C₂H₄NO₂)(C₂H₅NO₂)(OH)₂] + H₂O.", "ωB97M-V": 2.3, "PBE0-D3(BJ)": 0.5, "r²SCAN-D4": 1.3, "CCSD(T)": 2.8}], "agreement": {"margin": 0.5, "all methods": {"on_each_member's_sign": {"agree": 0, "disagree": 0, "too_close_to_tell": 2}, "on_each_pair's_order": {"agree": 0, "disagree": 1}}, "PBE0-D3(BJ) against ωB97M-V": {"on_each_member's_sign": {"agree": 1, "disagree": 0, "too_close_to_tell": 1}, "on_each_pair's_order": {"agree": 0, "disagree": 1}, "mean_difference": -0.3, "mean_absolute_difference_as_percent_of_the_mean_size": 88.2, "mean_absolute_difference_in_changes_between_members_as_percent_of_their_mean_size": 250.0}, "r²SCAN-D4 against ωB97M-V": {"on_each_member's_sign": {"agree": 1, "disagree": 0, "too_close_to_tell": 1}, "on_each_pair's_order": {"agree": 1, "disagree": 0}, "mean_difference": -1.25, "mean_absolute_difference_as_percent_of_the_mean_size": 73.5, "mean_absolute_difference_in_changes_between_members_as_percent_of_their_mean_size": 41.7}, "CCSD(T) against ωB97M-V": {"on_each_member's_sign": {"agree": 2, "disagree": 0}, "on_each_pair's_order": {"agree": 1, "disagree": 0}, "mean_difference": 0.45, "mean_absolute_difference_as_percent_of_the_mean_size": 26.5, "mean_absolute_difference_in_changes_between_members_as_percent_of_their_mean_size": 8.3}}}, {"quantity": "log₁₀ K of exchange, with no outer waters", "methods_and_checks": ["Single points in def2-TZVPD and SMD water, with any CCSD(T) in a local approximation (DLPNO) and near its basis limit, on B3LYP-D4's structures and vibrations of the lowest forms that a learned potential proposed, at 25 °C. Each species' form was chosen by ωB97M-V, allowing for outer waters, and so needn't be its lowest without them, or in another method. We found too few measured constants of this sort to check it. As a rough guide, this is the check of our binding constants. Against 553 binding constants that were measured, or follow from measured constants, ωB97M-V's values with no outer waters were 9.3 powers of ten off on average (185% of their mean size), with a mean error of +9.3.", "The local approximation can err more for a metal's oxo ions than for other species. On seven such reactions it was within 0.04 eV of canonical CCSD(T) for four, and off by 1.0, 2.2 and 2.3 powers of ten for the rest, the last being for HMnO₄'s pKa with no outer waters, which it puts at −2.0 against the canonical −4.3 (about 50% off)."], "members": [{"member": "n = 1", "note": "[NbO(OH)₃(H₂O)₂] + C₂H₅NO₂ ⇌ [NbO(C₂H₄NO₂)(OH)₂(H₂O)] + 2 H₂O.", "ωB97M-V": 7.3, "PBE0-D3(BJ)": 7.4, "r²SCAN-D4": 5.6, "LC-ωPBE-D3(BJ)": 8.0, "CCSD(T)": 7.7}, {"member": "n = 2", "note": "[NbO(C₂H₄NO₂)(OH)₂(H₂O)] + C₂H₅NO₂ ⇌ [NbO(C₂H₄NO₂)(C₂H₅NO₂)(OH)₂] + H₂O.", "ωB97M-V": 1.0, "PBE0-D3(BJ)": 1.5, "r²SCAN-D4": 1.4, "LC-ωPBE-D3(BJ)": 1.4, "CCSD(T)": 1.4}], "agreement": {"margin": 0.5, "all methods": {"on_each_member's_sign": {"agree": 2, "disagree": 0}, "on_each_pair's_order": {"agree": 1, "disagree": 0}}, "PBE0-D3(BJ) against ωB97M-V": {"on_each_member's_sign": {"agree": 2, "disagree": 0}, "on_each_pair's_order": {"agree": 1, "disagree": 0}, "mean_difference": 0.3, "mean_absolute_difference_as_percent_of_the_mean_size": 7.2, "mean_absolute_difference_in_changes_between_members_as_percent_of_their_mean_size": 6.3}, "r²SCAN-D4 against ωB97M-V": {"on_each_member's_sign": {"agree": 2, "disagree": 0}, "on_each_pair's_order": {"agree": 1, "disagree": 0}, "mean_difference": -0.65, "mean_absolute_difference_as_percent_of_the_mean_size": 25.3, "mean_absolute_difference_in_changes_between_members_as_percent_of_their_mean_size": 33.3}, "LC-ωPBE-D3(BJ) against ωB97M-V": {"on_each_member's_sign": {"agree": 2, "disagree": 0}, "on_each_pair's_order": {"agree": 1, "disagree": 0}, "mean_difference": 0.55, "mean_absolute_difference_as_percent_of_the_mean_size": 13.3, "mean_absolute_difference_in_changes_between_members_as_percent_of_their_mean_size": 4.8}, "CCSD(T) against ωB97M-V": {"on_each_member's_sign": {"agree": 2, "disagree": 0}, "on_each_pair's_order": {"agree": 1, "disagree": 0}, "mean_difference": 0.4, "mean_absolute_difference_as_percent_of_the_mean_size": 9.6, "mean_absolute_difference_in_changes_between_members_as_percent_of_their_mean_size": 0.0}}}, {"quantity": "the product's shortest bond from the centre to that ligand, in Å", "methods_and_checks": ["B3LYP-D4 in C-PCM water, with no outer waters. Each species' form was chosen by ωB97M-V, allowing for outer waters, and so needn't be its lowest without them, or in another method."], "members": [{"member": "n = 1", "note": "In [NbO(C₂H₄NO₂)(OH)₂(H₂O)].", "B3LYP-D4": 2.099}, {"member": "n = 2", "note": "In [NbO(C₂H₄NO₂)(C₂H₅NO₂)(OH)₂].", "B3LYP-D4": 2.098}]}]}